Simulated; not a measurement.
{"formula": "TiPt2Cu", "space_group": "Pmmn", "property": "optical response and colour of a metal", "method": {"name": "r²SCAN", "program": "dft", "known_error": "In our tests on 21 metals, its reflectance near 633 nm missed the measured one by 4 percentage points in the median, but by 19 to 28 in copper, TiN and AuAl₂, and in an earlier test by 38 in VN."}, "notes": ["The spectrum is that of independent particles, without local fields or spin–orbit coupling. The free electrons' damping isn't calculated, but taken as 0.1 eV. The transitions between bands are smeared by 0.1 eV, and their lifetimes, which would smooth peaks and dips, are left out.", "A reflectance is a flat surface's at normal incidence, and the colour is that of its mirror reflection in daylight. They and ε are means over polarisations. The film is free-standing and has that mean ε, and the sunlight is AM1.5G. The sphere is far smaller than the wavelength, and a value for a range is a mean over photon energy. The dip is the lowest clear local minimum from 390 to 750 nm, and its place is only rough.", "r²SCAN puts the filled d bands of Cu too high, so any transitions from them begin too low, in a true metal by some tenths of an eV.", "The lowest plasmon is taken as the first energy at which ε₁ rises through zero with an ε₂ under 2, or under 5 if that zero is sharp. The strongest peak of energy loss can lie far higher. Over 8 eV ε₁ often grazes zero, so the plasmon can be many eV wide, and another zero could have counted. Its energy hasn't been tested against measurement."], "caution": "The crystal's structure or ground state is in some doubt; see the notes after the results.", "structure": {"origin_choice": 2, "cell": {"a": 4.449, "b": 5.486, "c": 4.679}, "sites": [["Ti", "2a", 0.25, 0.25, 0.1653], ["Pt", "4e", 0.25, 0.0007, 0.6853], ["Cu", "2b", 0.25, 0.75, 0.1813]], "relaxed_in": "r²SCAN", "starting_structure": "a calculated one from the Alexandria database"}, "values": {"unscreened_plasma_energy_of_free_electrons_eV": 4.68, "least_unscreened_plasma_energy_over_polarisations_eV": 3.34, "polarisation_of_plasmon_and_onset": "along a", "lowest_plasmon_eV": 23.77, "interband_onset_eV": null, "reflectance_percent": {"450 nm": 53, "550 nm": 59, "633 nm": 56, "650 nm": 56}, "permittivity_at_633_nm": {"ε1": 7.7, "ε2": 28}, "dip_in_reflectance": {"wavelength_nm": 420, "reflectance_percent": 52}, "interband_ε2": {"0.5 eV": 26, "0.75 eV": 32, "1 eV": 27, "1.25 eV": 35, "1.5 eV": 29, "2 eV": 29, "3 eV": 21, "5 eV": 8.2}, "colour_CIELAB": {"L*": 81, "a*": -3, "b*": 4, "C*": 5}, "sunlight_absorbed_by_an_opaque_piece_percent": 41, "daylight_through_a_10_nm_film_percent": 15, "width_of_hyperbolic_range_eV": 0.0, "absorption_of_a_small_sphere_in_water_um2_per_um3": {"400 to 700 nm": 10, "700 to 1350 nm": 3.8}, "mean_interband_ε2_from_800_to_2500_nm": 30}, "ground_state": {"method": "r²SCAN", "program": "dft", "energy_above_hull_meV_per_atom": 17, "magnetic_order": "none"}, "notes_on_the_results": {"notes": ["The free electrons' plasma energy is 4.68 eV (5.6 along a, 4.8 along b and 3.3 along c). The plasmon is given for light polarised along a, where the crystal conducts best. That polarisation's ε₁ first rises through zero at 0.99 eV, but with an ε₂ of 32 that is too damped to count as a plasmon. The lowest zero that is sharp, or has little loss, is the plasmon at 23.77 eV.", "Up to 8 eV, the mean ε₂ of the transitions between bands has local peaks of 35 at 1.2 eV and 26 at 3.5 eV. For light polarised along a, the ε₂ of the transitions between bands is already over 1 at 0.3 eV, the lowest energy that is looked at, so no onset is given. A clear window, in which it stays under 1 just above the plasmon, is looked for only where the plasmon lies under 5 eV.", "At 633 nm, depending on the polarisation, it reflects 54% along a, 58% along b and 56% along c, a contrast of 5 points by the unrounded values.", "The absorption of a small sphere of it in water has no strong, clear peak between 0.5 and 5 eV, but rises to 64 μm² per μm³ by 5 eV. The sphere's plasmon needs ε₁ near −3.5 and a small ε₂.", "From 2.18 eV to 2.93 eV, ε₁ is negative for one polarisation and positive for another, and that is the widest of several such stretches. But to count as hyperbolic it has to be larger in size than ε₂ in both, and no such range is 0.05 eV wide. Within that stretch it comes nearest at 2.44 eV, where ε is −4.3 + 21i along a, 4.7 + 23i along b and 0.11 + 28i along c.", "The remaining notes are on the crystal's structure and ground state.", "The crystal lies 17 meV per atom above another structure of this formula, one from Alexandria in space group I4/mmm."]}, "run_times": {"this_property": ["r²SCAN single point with independent-particle optics (8 atoms, 504 k-points, 252-point k-mesh for the optics, 136 bands, k·p interpolation between the k-points): 1.8 min on 4 vCPUs (Intel Xeon)."]}}